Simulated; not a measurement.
{"material": "amorphous Hf₀.₆Al₀.₄O₁.₈ on Si", "family": "amorphous insulators on silicon, germanium and other cubic channels", "design": {"channel": "Si", "host": "Hf", "guest": "Al", "share": 0.4, "nitrogen": 0}, "what": "one periodic stack of amorphous Hf₀.₆Al₀.₄O₁.₈ and Si(001), with two interfaces", "formula": "Al16Hf24O88Si88", "method": "A stack is periodic, with two abrupt interfaces on Si(001), and has no native oxide, interlayer, hydrogen or fixed charge. The insulator has just enough extra anions to take the electrons of the faces' cut bonds. The insulator was melted and quenched between the faces by the learned potential PET-MAD, with every mass set to 25 u, under restraints that keep the channel whole, its back bonds free of anions, the anions apart and the film unpolarised. Then r²SCAN relaxed it for up to about eight steps at one k-point, with the channel's inner planes held, and lined up the two sides by the potentials at their atoms. The insulator's edges are medians over 6 cells of the glass alone, which PET-MAD quenched and r²SCAN relaxed. They are from PBE0 with 1/ε∞ of exact exchange, in one snapshot of PET-MAD's zero-point and 300 K vibrations. The channel's edges are HSE06's at r²SCAN's lattice, with the valence edge raised as spin–orbit coupling raises r²SCAN's. The code is our DFT code, but for the channel's lattice and spin–orbit shift and the glass's ε∞, which are VASP's.", "check_against_measurements": {"summary": "This method failed its check, against internal photoemission from one group on 12 channels and photoemission from seven groups on silicon. Between channels, a change in the insulator's conduction edge over the channel's valence edge was 0.68 eV off (root mean square), where 0.5 was allowed and predicting no change gives 0.70. A change of insulator was 0.69 eV off for electrons, against 0.64, and 0.87 for holes, against 0.92. Without silica, both were about twice as far off as predicting no change. Against internal photoemission, the conduction edges of insulators other than silica lay 0.5 eV too low on silicon, on average, and 0.5 eV too high on germanium. Barriers for holes were 0.7 eV too high on average, and Al₂O₃'s and HfO₂'s on silicon 0.9 to 2.3 eV too high. Nine of the alloy channels weren't compared, SiGe among them. The channel's gap, which the barrier for electrons subtracts, is unchecked, as are the density, the permittivity and the bonds.", "properties": {}}, "caveats": ["The potential feels no long-range field, and it sets where the ions near the interface end up, and so the interface's dipole. Melting eight pairs again in r²SCAN moved their mean barriers by up to 0.7 eV, and the standard errors leave that out.", "A stack has a gap if r²SCAN gives it over 0.3 eV at its one k-point. The others are averaged in, and the mean is unsound if they are the majority.", "By our own rule, a cell is partly crystallised if its cations' strongest Bragg peak is over half a perfect crystal's. Glassy ones have 0.15 to 0.4 of it, and some lie between.", "The hybrid's gaps of these glasses can miss those of real films by about 2 eV either way. Silica's is 9.9 eV against a measured 8.9 (Afanas'ev and Stesmans, 2000)."], "against_photoemission": "This very pair wasn't compared. In the check's Al₂Hf₂O₇ on Si, the insulator's conduction edge over the channel's valence edge is 0.76 eV below one group's measured value, and the barrier for holes is 1.77 eV above one group's measured value. This design may miss by another amount.", "this_stack": {"electron_barrier_ev": 1.198, "hole_barrier_ev": 4.269, "r2scan_gap_at_one_k_point_ev": 1.173}, "mean_of_all_stacks": {"electron_barrier_ev": 1.325, "hole_barrier_ev": 4.142, "percent_with_a_gap": 100.0}, "partly_crystallised": false, "strongest_bragg_peak_of_the_cations": 0.311, "mean_atom_of_the_channel_faces": {"bonds_to_insulator_anions": 2.062, "bonds_to_insulator_cations": 0.0, "bonds_along_the_face": 0.0, "share_with_under_four_bonds": 0.0}, "largest_force_left_ev_angstrom": 0.045, "quench_ps": 13.8, "structure_from_learned_potential": {"lattice_angstrom": [[10.88, 0.0, 0.0], [0.0, 10.88, 0.0], [0.0, 0.0, 29.797]], "sites_fractional": [["Si", 0.9912, 0.9762, 0.4594], ["Si", 0.2765, 0.2662, 0.4737], ["Si", 0.022, 0.5114, 0.458], ["Si", 0.2161, 0.73, 0.4516], ["Si", 0.5229, 0.0206, 0.4506], ["Si", 0.7268, 0.2337, 0.4542], ["Si", 0.4881, 0.48, 0.4532], ["Si", 0.7636, 0.7886, 0.4636], ["Si", 0.1346, 0.3661, 0.4159], ["Si", 0.3703, 0.1336, 0.4116], ["Si", 0.1169, 0.8731, 0.4066], ["Si", 0.3721, 0.6232, 0.4113], ["Si", 0.6261, 0.3736, 0.4074], ["Si", 0.8805, 0.1239, 0.4149], ["Si", 0.6344, 0.879, 0.4087], ["Si", 0.8677, 0.6254, 0.4184], ["Si", 0.0033, 0.2503, 0.3681], ["Si", 0.2512, 0.0014, 0.3657], ["Si", 0.9897, 0.7439, 0.3656], ["Si", 0.249, 0.4954, 0.3659], ["Si", 0.4974, 0.248, 0.3639], ["Si", 0.757, 0.0052, 0.3647], ["Si", 0.5007, 0.7505, 0.3665], ["Si", 0.753, 0.5044, 0.3665], ["Si", 0.125, 0.125, 0.3195], ["Si", 0.375, 0.375, 0.3195], ["Si", 0.125, 0.625, 0.3195], ["Si", 0.375, 0.875, 0.3195], ["Si", 0.625, 0.125, 0.3195], ["Si", 0.875, 0.375, 0.3195], ["Si", 0.625, 0.625, 0.3195], ["Si", 0.875, 0.875, 0.3195], ["Si", 0.0, 0.0, 0.2738], ["Si", 0.25, 0.25, 0.2738], ["Si", 0.0, 0.5, 0.2738], ["Si", 0.25, 0.75, 0.2738], ["Si", 0.5, 0.0, 0.2738], ["Si", 0.75, 0.25, 0.2738], ["Si", 0.5, 0.5, 0.2738], ["Si", 0.75, 0.75, 0.2738], ["Si", 0.125, 0.375, 0.2282], ["Si", 0.375, 0.125, 0.2282], ["Si", 0.125, 0.875, 0.2282], ["Si", 0.375, 0.625, 0.2282], ["Si", 0.625, 0.375, 0.2282], ["Si", 0.875, 0.125, 0.2282], ["Si", 0.625, 0.875, 0.2282], ["Si", 0.875, 0.625, 0.2282], ["Si", 0.0, 0.25, 0.1826], ["Si", 0.25, 0.0, 0.1826], ["Si", 0.0, 0.75, 0.1826], ["Si", 0.25, 0.5, 0.1826], ["Si", 0.5, 0.25, 0.1826], ["Si", 0.75, 0.0, 0.1826], ["Si", 0.5, 0.75, 0.1826], ["Si", 0.75, 0.5, 0.1826], ["Si", 0.125, 0.125, 0.1369], ["Si", 0.375, 0.375, 0.1369], ["Si", 0.125, 0.625, 0.1369], ["Si", 0.375, 0.875, 0.1369], ["Si", 0.625, 0.125, 0.1369], ["Si", 0.875, 0.375, 0.1369], ["Si", 0.625, 0.625, 0.1369], ["Si", 0.875, 0.875, 0.1369], ["Si", 0.9966, 0.0031, 0.0871], ["Si", 0.2465, 0.2485, 0.0906], ["Si", 0.9929, 0.5058, 0.0909], ["Si", 0.2449, 0.7531, 0.0918], ["Si", 0.4987, 0.001, 0.0919], ["Si", 0.753, 0.2459, 0.09], ["Si", 0.501, 0.5003, 0.0916], ["Si", 0.7493, 0.7521, 0.0888], ["Si", 0.1086, 0.3674, 0.0479], ["Si", 0.3728, 0.1224, 0.0456], ["Si", 0.128, 0.8792, 0.0425], ["Si", 0.3654, 0.6187, 0.049], ["Si", 0.6314, 0.3792, 0.0467], ["Si", 0.8623, 0.1174, 0.0375], ["Si", 0.6176, 0.8755, 0.0446], ["Si", 0.8776, 0.6353, 0.0402], ["Si", 0.972, 0.2676, 0.9964], ["Si", 0.282, 0.972, 0.997], ["Si", 0.0316, 0.7384, 0.993], ["Si", 0.2161, 0.511, 0.0065], ["Si", 0.5145, 0.2401, 0.0054], ["Si", 0.6989, 0.0172, 0.9904], ["Si", 0.4765, 0.7543, 0.0049], ["Si", 0.7748, 0.4814, 0.9993], ["O", 0.2601, 0.8091, 0.8865], ["Hf", 0.3835, 0.4598, 0.541], ["O", 0.5846, 0.7051, 0.6001], ["O", 0.8588, 0.3834, 0.6334], ["O", 0.9447, 0.7315, 0.6171], ["O", 0.2384, 0.0216, 0.9483], ["O", 0.1253, 0.6231, 0.9936], ["Al", 0.1574, 0.1142, 0.7054], ["Hf", 0.8024, 0.4348, 0.8948], ["O", 0.0002, 0.821, 0.8491], ["Hf", 0.2004, 0.8012, 0.7143], ["O", 0.5437, 0.667, 0.9691], ["Hf", 0.3551, 0.3783, 0.916], ["O", 0.7492, 0.2911, 0.5038], ["Hf", 0.8316, 0.7496, 0.8433], ["O", 0.1189, 0.5695, 0.6682], ["Hf", 0.4487, 0.172, 0.8351], ["O", 0.257, 0.7701, 0.6423], ["Al", 0.3422, 0.3223, 0.7374], ["Al", 0.5673, 0.4746, 0.7134], ["Hf", 0.1144, 0.5307, 0.736], ["O", 0.0428, 0.2308, 0.5684], ["O", 0.2499, 0.8181, 0.4933], ["Al", 0.106, 0.7451, 0.8902], ["O", 0.2253, 0.9783, 0.6813], ["Hf", 0.8243, 0.482, 0.7655], ["O", 0.4821, 0.9434, 0.4955], ["O", 0.0287, 0.161, 0.6734], ["O", 0.4105, 0.0342, 0.8738], ["O", 0.6252, 0.1227, 0.8341], ["O", 0.7236, 0.9111, 0.609], ["O", 0.7765, 0.1329, 0.7683], ["Al", 0.7211, 0.331, 0.664], ["O", 0.9567, 0.0153, 0.598], ["O", 0.4564, 0.306, 0.962], ["O", 0.7101, 0.3912, 0.7198], ["Al", 0.6298, 0.6352, 0.6483], ["O", 0.227, 0.3598, 0.5222], ["Hf", 0.0516, 0.972, 0.8089], ["O", 0.5677, 0.0507, 0.57], ["O", 0.4029, 0.3593, 0.4748], ["O", 0.3581, 0.4641, 0.6144], ["O", 0.7673, 0.2608, 0.898], ["O", 0.878, 0.9188, 0.7696], ["O", 0.3816, 0.8607, 0.9843], ["O", 0.1554, 0.0344, 0.8614], ["O", 0.3872, 0.8468, 0.7262], ["O", 0.694, 0.9696, 0.939], ["Hf", 0.4209, 0.0204, 0.7122], ["Hf", 0.7893, 0.2017, 0.8368], ["Al", 0.8825, 0.8806, 0.621], ["O", 0.7756, 0.6603, 0.6749], ["O", 0.506, 0.333, 0.5711], ["O", 0.5774, 0.5313, 0.7699], ["Hf", 0.6501, 0.9925, 0.7801], ["O", 0.0632, 0.0183, 0.5051], ["Al", 0.0338, 0.5086, 0.8497], ["O", 0.6165, 0.1305, 0.4744], ["O", 0.5277, 0.63, 0.695], ["O", 0.4464, 0.004, 0.6451], ["O", 0.7909, 0.1713, 0.6727], ["O", 0.1471, 0.6039, 0.8677], ["O", 0.4156, 0.3296, 0.79], ["O", 0.882, 0.8791, 0.4734], ["O", 0.6306, 0.8144, 0.7573], ["Al", 0.3816, 0.704, 0.873], ["O", 0.4418, 0.3837, 0.6965], ["O", 0.7257, 0.5257, 0.9486], ["Hf", 0.9206, 0.2058, 0.6197], ["O", 0.4958, 0.3257, 0.8694], ["O", 0.7071, 0.9003, 0.8397], ["O", 0.6113, 0.0209, 0.7071], ["O", 0.5803, 0.2425, 0.6476], ["Al", 0.6252, 0.6436, 0.9195], ["O", 0.9548, 0.1255, 0.8421], ["Hf", 0.2316, 0.5997, 0.6134], ["O", 0.0275, 0.7748, 0.9402], ["Hf", 0.4819, 0.7083, 0.7543], ["O", 0.6455, 0.5354, 0.8708], ["O", 0.6885, 0.7846, 0.5107], ["O", 0.8944, 0.5834, 0.8654], ["Hf", 0.9468, 0.5604, 0.6432], ["O", 0.0234, 0.7321, 0.7228], ["O", 0.8777, 0.3806, 0.977], ["Al", 0.0782, 0.3865, 0.5468], ["O", 0.0716, 0.4944, 0.5922], ["O", 0.0348, 0.2071, 0.9517], ["O", 0.3995, 0.8694, 0.5733], ["O", 0.2124, 0.0038, 0.5821], ["O", 0.1944, 0.3762, 0.7353], ["O", 0.7832, 0.3786, 0.8197], ["Hf", 0.8919, 0.0748, 0.7202], ["O", 0.7555, 0.1795, 0.5899], ["Hf", 0.6264, 0.2108, 0.5452], ["Hf", 0.8483, 0.772, 0.7247], ["O", 0.8749, 0.9209, 0.681], ["O", 0.0558, 0.0933, 0.7525], ["O", 0.813, 0.6616, 0.7808], ["O", 0.399, 0.5431, 0.8871], ["O", 0.994, 0.3698, 0.8772], ["O", 0.0083, 0.4909, 0.7916], ["O", 0.2509, 0.2652, 0.8787], ["O", 0.5153, 0.5372, 0.5029], ["Hf", 0.5877, 0.8512, 0.5617], ["O", 0.5202, 0.7713, 0.8923], ["O", 0.1732, 0.8898, 0.7723], ["O", 0.2818, 0.606, 0.5509], ["O", 0.6122, 0.1382, 0.988], ["O", 0.4719, 0.0543, 0.7779], ["O", 0.6198, 0.4676, 0.6465], ["Hf", 0.0798, 0.2039, 0.8886], ["O", 0.746, 0.7482, 0.9027], ["O", 0.9338, 0.4969, 0.7111], ["O", 0.3062, 0.1712, 0.7183], ["O", 0.2909, 0.1402, 0.5038], ["O", 0.1204, 0.6235, 0.4682], ["O", 0.9854, 0.4427, 0.5042], ["Al", 0.4847, 0.372, 0.6336], ["Hf", 0.5032, 0.4815, 0.831], ["Al", 0.3095, 0.9209, 0.6227], ["O", 0.2668, 0.6429, 0.7399], ["Al", 0.0733, 0.0648, 0.5608], ["O", 0.4254, 0.6616, 0.817], ["Hf", 0.6332, 0.064, 0.6381], ["Al", 0.6436, 0.8792, 0.8951], ["O", 0.2413, 0.4491, 0.9583], ["Hf", 0.3124, 0.9613, 0.5233], ["Al", 0.2773, 0.9721, 0.8948]]}, "structure_after_r2scan": {"lattice_angstrom": [[10.88, 0.0, 0.0], [0.0, 10.88, 0.0], [0.0, 0.0, 29.797]], "sites_fractional": [["Si", 0.9924, 0.9763, 0.4591], ["Si", 0.2803, 0.2649, 0.4696], ["Si", 0.0228, 0.5156, 0.4585], ["Si", 0.218, 0.7303, 0.452], ["Si", 0.5263, 0.0219, 0.4509], ["Si", 0.7296, 0.2352, 0.4538], ["Si", 0.4896, 0.4808, 0.4523], ["Si", 0.766, 0.7907, 0.4634], ["Si", 0.1337, 0.3697, 0.4168], ["Si", 0.3731, 0.133, 0.4119], ["Si", 0.1192, 0.8733, 0.407], ["Si", 0.373, 0.624, 0.4115], ["Si", 0.6285, 0.3745, 0.4073], ["Si", 0.8826, 0.1245, 0.415], ["Si", 0.6356, 0.8799, 0.4092], ["Si", 0.8681, 0.6272, 0.4192], ["Si", 0.0048, 0.2521, 0.3679], ["Si", 0.2518, 0.0021, 0.3656], ["Si", 0.9905, 0.745, 0.3657], ["Si", 0.2496, 0.496, 0.366], ["Si", 0.4987, 0.2486, 0.3637], ["Si", 0.7577, 0.0057, 0.3646], ["Si", 0.5015, 0.751, 0.3664], ["Si", 0.7548, 0.506, 0.3662], ["Si", 0.125, 0.125, 0.3195], ["Si", 0.375, 0.375, 0.3195], ["Si", 0.125, 0.625, 0.3195], ["Si", 0.375, 0.875, 0.3195], ["Si", 0.625, 0.125, 0.3195], ["Si", 0.875, 0.375, 0.3195], ["Si", 0.625, 0.625, 0.3195], ["Si", 0.875, 0.875, 0.3195], ["Si", 0.0, 0.0, 0.2738], ["Si", 0.25, 0.25, 0.2738], ["Si", 0.0, 0.5, 0.2738], ["Si", 0.25, 0.75, 0.2738], ["Si", 0.5, 0.0, 0.2738], ["Si", 0.75, 0.25, 0.2738], ["Si", 0.5, 0.5, 0.2738], ["Si", 0.75, 0.75, 0.2738], ["Si", 0.125, 0.375, 0.2282], ["Si", 0.375, 0.125, 0.2282], ["Si", 0.125, 0.875, 0.2282], ["Si", 0.375, 0.625, 0.2282], ["Si", 0.625, 0.375, 0.2282], ["Si", 0.875, 0.125, 0.2282], ["Si", 0.625, 0.875, 0.2282], ["Si", 0.875, 0.625, 0.2282], ["Si", 0.0, 0.25, 0.1826], ["Si", 0.25, 0.0, 0.1826], ["Si", 0.0, 0.75, 0.1826], ["Si", 0.25, 0.5, 0.1826], ["Si", 0.5, 0.25, 0.1826], ["Si", 0.75, 0.0, 0.1826], ["Si", 0.5, 0.75, 0.1826], ["Si", 0.75, 0.5, 0.1826], ["Si", 0.125, 0.125, 0.1369], ["Si", 0.375, 0.375, 0.1369], ["Si", 0.125, 0.625, 0.1369], ["Si", 0.375, 0.875, 0.1369], ["Si", 0.625, 0.125, 0.1369], ["Si", 0.875, 0.375, 0.1369], ["Si", 0.625, 0.625, 0.1369], ["Si", 0.875, 0.875, 0.1369], ["Si", 0.998, 0.0024, 0.0874], ["Si", 0.2476, 0.2476, 0.091], ["Si", 0.9946, 0.5046, 0.0907], ["Si", 0.2465, 0.7516, 0.0917], ["Si", 0.4992, 0.0007, 0.0921], ["Si", 0.7537, 0.2458, 0.09], ["Si", 0.5022, 0.4997, 0.0918], ["Si", 0.7507, 0.7513, 0.0893], ["Si", 0.112, 0.3669, 0.0477], ["Si", 0.3737, 0.1227, 0.0456], ["Si", 0.1298, 0.8795, 0.0425], ["Si", 0.3684, 0.6182, 0.0488], ["Si", 0.6324, 0.3795, 0.0465], ["Si", 0.8652, 0.1176, 0.0376], ["Si", 0.6201, 0.875, 0.0455], ["Si", 0.8793, 0.6358, 0.04], ["Si", 0.975, 0.2685, 0.9969], ["Si", 0.2847, 0.9717, 0.9975], ["Si", 0.0355, 0.7375, 0.9935], ["Si", 0.2196, 0.5107, 0.007], ["Si", 0.5174, 0.2384, 0.006], ["Si", 0.7024, 0.0165, 0.9926], ["Si", 0.4794, 0.7555, 0.0056], ["Si", 0.7772, 0.4812, 0.9997], ["O", 0.2663, 0.8124, 0.8866], ["Hf", 0.3861, 0.4611, 0.5402], ["O", 0.5877, 0.7132, 0.601], ["O", 0.8651, 0.3879, 0.6342], ["O", 0.9482, 0.7367, 0.6183], ["O", 0.2414, 0.022, 0.9486], ["O", 0.1285, 0.6215, 0.9929], ["Al", 0.1615, 0.1217, 0.706], ["Hf", 0.8092, 0.4389, 0.8952], ["O", 0.006, 0.8249, 0.8495], ["Hf", 0.2074, 0.8074, 0.7139], ["O", 0.5484, 0.6721, 0.9687], ["Hf", 0.3626, 0.3801, 0.9164], ["O", 0.7528, 0.2925, 0.5036], ["Hf", 0.8372, 0.7537, 0.8438], ["O", 0.1262, 0.5727, 0.6679], ["Hf", 0.453, 0.1763, 0.8359], ["O", 0.2619, 0.7769, 0.6427], ["Al", 0.3476, 0.3284, 0.7378], ["Al", 0.5748, 0.4793, 0.7137], ["Hf", 0.1199, 0.5375, 0.7356], ["O", 0.046, 0.2359, 0.5682], ["O", 0.2548, 0.8199, 0.4933], ["Al", 0.1117, 0.7482, 0.8904], ["O", 0.2295, 0.9856, 0.6821], ["Hf", 0.8293, 0.4892, 0.7653], ["O", 0.4848, 0.9486, 0.497], ["O", 0.0329, 0.1688, 0.674], ["O", 0.4183, 0.0386, 0.875], ["O", 0.6306, 0.1299, 0.834], ["O", 0.7268, 0.9175, 0.6099], ["O", 0.7836, 0.1369, 0.7685], ["Al", 0.7258, 0.335, 0.6636], ["O", 0.9591, 0.0218, 0.5981], ["O", 0.4604, 0.3036, 0.9621], ["O", 0.7177, 0.3958, 0.7196], ["Al", 0.6344, 0.6405, 0.6484], ["O", 0.2305, 0.3655, 0.5232], ["Hf", 0.0574, 0.9764, 0.8091], ["O", 0.5727, 0.0559, 0.5706], ["O", 0.4047, 0.3613, 0.4743], ["O", 0.3637, 0.4709, 0.6148], ["O", 0.7747, 0.2654, 0.8977], ["O", 0.8843, 0.9232, 0.7691], ["O", 0.3843, 0.8609, 0.9846], ["O", 0.1643, 0.0379, 0.8607], ["O", 0.3928, 0.8525, 0.7266], ["O", 0.7016, 0.9664, 0.9412], ["Hf", 0.4249, 0.026, 0.7129], ["Hf", 0.796, 0.2066, 0.8364], ["Al", 0.8857, 0.8865, 0.6209], ["O", 0.7781, 0.6663, 0.6763], ["O", 0.5108, 0.3371, 0.5717], ["O", 0.5865, 0.5351, 0.7705], ["Hf", 0.6535, 0.9986, 0.7808], ["O", 0.0654, 0.0195, 0.505], ["Al", 0.0401, 0.5118, 0.8494], ["O", 0.6188, 0.1332, 0.4742], ["O", 0.5339, 0.6344, 0.6957], ["O", 0.4503, 0.0078, 0.6457], ["O", 0.7952, 0.1748, 0.6728], ["O", 0.1534, 0.6077, 0.8673], ["O", 0.4199, 0.3354, 0.7908], ["O", 0.8841, 0.8805, 0.4749], ["O", 0.6293, 0.8199, 0.7605], ["Al", 0.3873, 0.7065, 0.8729], ["O", 0.4472, 0.3906, 0.6973], ["O", 0.7287, 0.5266, 0.9489], ["Hf", 0.9246, 0.2108, 0.6193], ["O", 0.504, 0.3293, 0.8698], ["O", 0.7158, 0.9068, 0.841], ["O", 0.6152, 0.025, 0.7081], ["O", 0.5834, 0.2477, 0.6492], ["Al", 0.6295, 0.6455, 0.9194], ["O", 0.9608, 0.1284, 0.843], ["Hf", 0.2385, 0.6055, 0.6124], ["O", 0.0325, 0.7758, 0.9405], ["Hf", 0.4846, 0.7118, 0.7545], ["O", 0.6525, 0.5388, 0.8704], ["O", 0.692, 0.7876, 0.5113], ["O", 0.9021, 0.5877, 0.866], ["Hf", 0.9544, 0.5641, 0.6426], ["O", 0.0315, 0.7366, 0.7231], ["O", 0.8813, 0.3819, 0.9774], ["Al", 0.0826, 0.3912, 0.546], ["O", 0.0781, 0.4989, 0.592], ["O", 0.0385, 0.2104, 0.9516], ["O", 0.402, 0.8758, 0.5733], ["O", 0.2139, 0.008, 0.5823], ["O", 0.1999, 0.3829, 0.7366], ["O", 0.7924, 0.3829, 0.8192], ["Hf", 0.8975, 0.0797, 0.7199], ["O", 0.757, 0.189, 0.5907], ["Hf", 0.6294, 0.2155, 0.5447], ["Hf", 0.8574, 0.7772, 0.7245], ["O", 0.8812, 0.9256, 0.681], ["O", 0.0606, 0.0991, 0.753], ["O", 0.8195, 0.6685, 0.7812], ["O", 0.4065, 0.5463, 0.8878], ["O", 0.0029, 0.3723, 0.8767], ["O", 0.0128, 0.4977, 0.7913], ["O", 0.2583, 0.2669, 0.8789], ["O", 0.5175, 0.5384, 0.5019], ["Hf", 0.5897, 0.8571, 0.5611], ["O", 0.5267, 0.7738, 0.8914], ["O", 0.1789, 0.8954, 0.7722], ["O", 0.2885, 0.6106, 0.5505], ["O", 0.6137, 0.1357, 0.9884], ["O", 0.4748, 0.0588, 0.779], ["O", 0.6252, 0.4728, 0.6465], ["Hf", 0.0864, 0.2063, 0.889], ["O", 0.7516, 0.7491, 0.9029], ["O", 0.9396, 0.5056, 0.711], ["O", 0.3106, 0.1769, 0.7198], ["O", 0.2908, 0.145, 0.5039], ["O", 0.1213, 0.6268, 0.4703], ["O", 0.9858, 0.4471, 0.5048], ["Al", 0.4897, 0.378, 0.6335], ["Hf", 0.5086, 0.4846, 0.8312], ["Al", 0.3136, 0.9268, 0.622], ["O", 0.2728, 0.6493, 0.7398], ["Al", 0.0761, 0.07, 0.5601], ["O", 0.4283, 0.662, 0.8169], ["Hf", 0.6356, 0.0693, 0.6384], ["Al", 0.6508, 0.8812, 0.8961], ["O", 0.2489, 0.4494, 0.9587], ["Hf", 0.3127, 0.9659, 0.5225], ["Al", 0.2841, 0.9753, 0.8951]]}, "definitions": "The barrier for holes is the channel's valence edge less the insulator's, and that for electrons is the insulator's conduction edge less the channel's. By our own rule, the glass's valence edge passes over one filled level for every 20 anions, which in oxides usually puts it 0.2 to 0.7 eV under the highest, and with nitrogen can put it further. Its conduction edge passes over up to as many empty levels that are spread over fewer than ten atoms.", "run_times": ["r²SCAN and HSE06 on the channel's crystal in our DFT code (8 atoms): 26 s on 16 vCPUs (Intel Xeon).", "melt, quench and vibrations of the glass with PET-MAD, 6 runs (112 atoms): 1,629 to 2,533 s each on 4 vCPUs (AMD EPYC).", "r²SCAN relaxation of the glass in our DFT code, 6 runs (112 atoms): 223 to 724 s each on 16 vCPUs (AMD EPYC, Intel Xeon).", "levels of the glass in our DFT code, once with HSE06 and twice with dielectric-dependent PBE0, 6 runs (112 atoms): 414 to 774 s each on 16 vCPUs (AMD EPYC, Intel Xeon).", "melt and quench of the insulator on the channel with PET-MAD, 10 runs (216 atoms): 553 to 1,271 s each on 16 vCPUs (AMD EPYC, Intel Xeon).", "r²SCAN relaxation of the stack in our DFT code, 10 runs (216 atoms): 105 to 468 s each on 16 vCPUs (AMD EPYC, Intel Xeon)."]}